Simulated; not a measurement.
{"formula": "BaZn2Sn2", "space_group": "P4/nmm", "property": "Mössbauer parameters", "of": {"nucleus": "119Sn"}, "method": {"name": "r²SCAN", "program": "dft", "known_error": "In our tests its isomer shifts missed 27 measured ones by 0.12 mm/s on average, and its splittings were typically a quarter off, and too large for tin(II)."}, "notes": ["The parameters are for atoms at rest. The splitting has the sign of eQVzz, for the excited nucleus's tabulated quadrupole moment Q of −132 mb (Stone, IAEA, INDC(NDS)-0833, 2021). A site's number counts its element's sites in the structure's order.", "The isomer shift is against CaSnO₃ or SnO₂, from the density at the nucleus by a straight line that is fitted to measured shifts. How well it ranks similar crystals hasn't been tested.", "Spin–orbit coupling is left out, which can move the gradients at and beside Sn. In our tests it moved some heavy elements' by next to nothing, and Bi's in Bi₂Se₃ by over half."], "values": {"sites": {"Sn1": {"isomer_shift_mm_per_s": 2.28, "quadrupole_splitting_mm_per_s": 1.68, "Vzz_1e21_V_per_m2": -20.2, "asymmetry": 0, "Vzz_axis": "along c"}, "Sn2": {"isomer_shift_mm_per_s": 1.83, "quadrupole_splitting_mm_per_s": -0.03, "Vzz_1e21_V_per_m2": 0.32, "asymmetry": 0, "Vzz_axis": "along c (towards a neighbouring Zn)"}}, "mean_isomer_shift_mm_per_s": 2.06}, "structure": {"origin_choice": 2, "cell": {"a": 4.764, "c": 11.274}, "sites": [["Ba", "2c", 0.25, 0.25, 0.2421], ["Zn", "2a", 0.75, 0.25, 0], ["Zn", "2c", 0.25, 0.25, 0.6346], ["Sn", "2b", 0.75, 0.25, 0.5], ["Sn", "2c", 0.25, 0.25, 0.8722]], "relaxed_in": "r²SCAN", "starting_structure": "a measured one from the Crystallography Open Database"}, "ground_state": {"method": "r²SCAN", "program": "dft", "energy_above_hull_meV_per_atom": 0, "magnetic_order": "none"}, "notes_on_the_results": {"notes": ["At Sn2, a coarser mesh of k-points changes the quadrupole splitting by 0.02 mm/s.", "By Löwdin's projections, Sn1's valence shell holds 1.61 s and 3.08 p electrons, of which the p orbital along the axis of Vzz holds 1.22 electrons, and the two across it 0.93 each on average; Sn2's valence shell holds 1.53 s and 3.62 p electrons, of which the p orbital along the axis of Vzz holds 1.23 electrons, and the two across it 1.20 each on average. These counts move charge from anions to cations, so they compare only between sites with like neighbours, and to about 0.03 electron. They can explain a change of tens of percent in a gradient, but no smaller one. In a few test crystals an s electron was worth about +3.6 mm/s of shift, and a p electron −0.4."]}, "run_times": {"this_property": ["r²SCAN single point with electric field gradients, 2 runs (10 atoms): 7 s (726 k-points) and 13 s (1,440 k-points) on 16 vCPUs (AMD EPYC).", "r²SCAN single point (10 atoms, 384 k-points): 21 s on 4 vCPUs (AMD EPYC).", "Together these used 6.7 vCPU-minutes."]}}